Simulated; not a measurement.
{"formula": "Li3Sc2USe6", "space_group": "C2/m", "property": "effective masses", "method": {"name": "r²SCAN without spin–orbit coupling or phonons, as the bare bands' conductivity masses, averaged over each edge's carriers at 300 K", "program": "The DFT code and BoltzTraP2 26.3.1", "known_error": "We have no test on magnets or on bands as narrow as its holes', whose masses depend strongly on the functional, and whose real carriers often hop as small polarons."}, "notes": ["A carrier's mass is the harmonic mean over directions.", "The distance to the next band is the least at one k-point, among the states within 0.1 eV of the edge.", "The masses are averaged over magnetic domains.", "The moments are held in their order, which a real crystal may have lost at 300 K. Another order, even of nearly the same energy, can halve or double a heavy mass.", "Values are capped at 50 mₑ. A heavier mass is only rough, and the interpolation's noise can make it far too light.", "In reality an actinide's 5f bands are much changed by spin–orbit coupling and by correlation, which are left out, so the figures for any edge that is made of them are only a rough guide.", "The remaining notes are on the crystal's structure and ground state.", "A partly filled 5f shell has several states in r²SCAN, and a calculation can end in one that is up to 0.1 eV per atom above the lowest, with another gap and another ranking of the magnetic orders.", "The ground state's moments on uranium are the spins alone, without the orbital moments that spin–orbit coupling brings. The real moments on uranium, and their order, may be quite different, or they may vanish.", "r²SCAN puts the filled 5f levels of uranium too high and the empty ones too low, so the real gap may be much wider than r²SCAN's.", "The ground state's band edges weren't searched for again with spin–orbit coupling, so its gap with that may be too wide. The ground state's two gaps alone don't show whether spin–orbit coupling has inverted the bands.", "r²SCAN can choose the wrong magnetic order, or give one to a crystal that really has none."], "caution": "Some of these results are doubtful; see the notes after them.", "structure": {"cell": {"a": 6.874, "b": 11.922, "c": 6.848, "beta": 109.55}, "sites": [["Li", "2a", 0, 0, 0], ["Li", "4g", 0, 0.3315, 0], ["Sc", "4h", 0, 0.1668, 0.5], ["U", "2d", 0, 0.5, 0.5], ["Se", "4i", 0.2306, 0, 0.7483], ["Se", "8j", 0.242, 0.1761, 0.2544]], "relaxed_in": "r²SCAN", "starting_structure": "a calculated one from the Alexandria database"}, "values": {"electron_mass_mₑ": 0.55, "electron_masses_by_direction_mₑ": {"along b": 0.45, "at 8° from a": 0.51, "at 8° from the normal to the ab plane": 0.77}, "electron_density_of_states_mass_mₑ": 1.2, "effective_density_of_conduction_states_at_300_K_per_cm3": 3.2e+19, "distance_to_the_next_conduction_band_of_its_spin_eV": 0.27, "hole_mass_mₑ": 11, "hole_masses_by_direction_mₑ": {"at 2° from a": 7.4, "along b": 7.9, "at 2° from the normal to the ab plane": "over 50"}, "hole_density_of_states_mass_mₑ": 12, "effective_density_of_valence_states_at_300_K_per_cm3": 1e+21, "distance_to_the_next_valence_band_of_its_spin_eV": 0.0}, "ground_state": {"method": "r²SCAN", "program": "dft", "energy_above_hull_meV_per_atom": 21, "magnetic_order": "antiferromagnetic", "kind_of_order_is_decided_in_this_method": false}, "notes_on_the_results": {"notes": ["Spin–orbit coupling, which is left out, takes much of r²SCAN's gap, so the real masses may be far from these, and even several times lighter.", "Holes: 7.42 mₑ at 2° from a, 7.94 along b and 58 at 2° from the normal to the ab plane, with a harmonic mean of 10.8. Their density-of-states mass, with all bands and valleys, is 11.9 mₑ. At the edge's own wavevector, the next band of its spin lies 0.05 eV lower. Among the states within 0.1 eV of the edge, that vertical distance falls to zero.", "The gap of these bands, 0.22 eV, is well under HSE06's, 0.94, so their edges may be other states than the real ones, or have other shapes.", "The magnetic cell is twice as large as the crystal's primitive cell. That folds the bands, so the next band can be the same one, brought from another wavevector.", "A check of the slopes at some points suggests that the interpolation makes the holes about 11% too heavy.", "The remaining notes are on the crystal's structure and ground state.", "The magnetic order is undecided, since the lowest states are too close to rank with confidence.", "The gap depends on the order: in r²SCAN and on the same k-points, another state, with a net moment of 3.0 μB per formula unit, has no gap."]}, "run_times": {"this_property": ["r²SCAN single point with band energies, 5 runs (24 atoms, 180 k-points, spin-polarised): from 4.7 min to 12 min (both of those: bands at 320 k-points) on 16 vCPUs, summing to 37 min.", "BoltzTraP2, band interpolation and Boltzmann transport (24 atoms, 14 bands, 577 irreducible k-points): 7 s on 4 vCPUs (AMD EPYC).", "Together these used 9.9 vCPU-hours."]}}